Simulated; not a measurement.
{"formula": "Zr4Cr", "space_group": "I4/m", "property": "plasma frequency and Fermi velocity", "method": {"name": "r²SCAN", "program": "The DFT code and BoltzTraP2 26.3.1", "known_error": "In our tests on 28 metals, its plasma frequencies missed the measured ones by 13% in the median and were mostly too high, most of all in the magnets Fe and FeSn, at 1.7 and 2.6 times the measured."}, "notes": ["BoltzTraP2 interpolated the bands from 4233 irreducible k-points. The sums over the Fermi surface are at 300 K, without spin–orbit coupling, averaged over magnetic domains. The plasma frequency is Drude's, unscreened. All electrons are taken to have one mean free path λ, which isn't calculated. Correlations that make electrons heavier are left out.", "These are the figures of the magnetic order that is given, and can change much with that order.", "The remaining notes are on the crystal's structure and ground state.", "r²SCAN puts the magnetic metals Cr, Fe and Co too low in energy beside many of their compounds, so one that has been made can seem unstable, most of all where that element is among its competing phases.", "r²SCAN can give a metal moments that are too large, or that the real one lacks, and can choose the wrong order."], "caution": "The crystal's structure or ground state is in some doubt; see the notes after the results.", "values": {"plasma_frequency_eV": 2.94, "rms_fermi_velocity_1e5_m_per_s": 2.4, "resistivity_times_mean_free_path_1e-16_ohm_m2": 14.9, "lowest_plasma_frequency_eV": 2.43, "highest_plasma_frequency_eV": 3.76, "resistivity_times_mean_free_path_along_best_axis_1e-16_ohm_m2": 9.24, "resistivity_times_mean_free_path_along_worst_axis_1e-16_ohm_m2": 21.3}, "structure": {"cell": {"a": 8.009, "c": 3.386}, "sites": [["Zr", "8h", 0.2118, 0.4091, 0], ["Cr", "2a", 0, 0, 0]], "relaxed_in": "r²SCAN", "starting_structure": "a calculated one from the Alexandria database"}, "ground_state": {"method": "r²SCAN", "program": "dft", "energy_above_hull_meV_per_atom": 116, "magnetic_order": "antiferromagnetic"}, "notes_on_the_results": {"notes": ["The plasma frequency is 2.43 eV in the ab plane and 3.76 along c, with a root mean square of 2.94. On their own k-mesh, these sums have 1.24 states per eV and atom at the Fermi level.", "The resistivity times λ is 21.3 × 10⁻¹⁶ Ω m² in the ab plane and 9.24 along c, with a harmonic mean of 14.9.", "The remaining notes are on the crystal's structure and ground state.", "In its magnetic order, a distortion strains the crystal by up to 1.5% and shifts atoms by up to 0.03 Å, which is averaged out in the structure that is given."]}, "run_times": {"this_property": ["r²SCAN single point with band energies, 13 runs (10 atoms, 486 k-points, spin-polarised): from 36 s (bands at 320 k-points) to 2.2 min (bands at 705 k-points) on 16 vCPUs, summing to 18 min.", "BoltzTraP2, band interpolation and Boltzmann transport, 3 runs (10 atoms, 20 bands): from 8 s (170 irreducible k-points) to 17 s (1,410 irreducible k-points) on 4 vCPUs (AMD EPYC), summing to 33 s.", "BoltzTraP2, band interpolation and Boltzmann transport (10 atoms, 20 bands, 4,233 irreducible k-points): 69 s on 32 vCPUs (AMD EPYC).", "Together these used 5.5 vCPU-hours."]}}